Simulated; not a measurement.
{"formula": "NaAuThTe3", "space_group": "Cmcm", "property": "effective masses", "method": {"name": "r²SCAN+rVV10 without spin–orbit coupling or phonons, as the bare bands' conductivity masses, averaged over each edge's carriers at 300 K", "program": "The DFT code and BoltzTraP2 26.3.1", "known_error": "We have no test on the bands of thorium, whose masses depend strongly on the functional."}, "notes": ["A carrier's mass is the harmonic mean over directions.", "The distance to the next band is the least at one k-point, among the states within 0.1 eV of the edge.", "Values are capped at 50 mₑ. A heavier mass is only rough, and the interpolation's noise can make it far too light.", "In reality an actinide's 5f bands are much changed by spin–orbit coupling and by correlation, which are left out, so the figures for any edge that is made of them are only a rough guide.", "Coordinates of k are in the reciprocal axes of the conventional cell.", "The remaining notes are on the crystal's structure and ground state.", "Without spin–orbit coupling, a narrow gap in r²SCAN+rVV10 of a compound of Sb, Te, Hg or Tl can be too wide as well as too narrow.", "With spin–orbit coupling a gap in r²SCAN+rVV10 is usually too narrow, so it needn't be nearer the real one than the gap without."], "values": {"electron_mass_mₑ": 0.77, "electron_masses_by_direction_mₑ": {"along a": 0.45, "along b": 0.92, "along c": 1.7}, "electron_density_of_states_mass_mₑ": 0.83, "effective_density_of_conduction_states_at_300_K_per_cm3": 1.9e+19, "conduction_bottom_at": "Γ", "distance_to_the_next_conduction_band_eV": 0.0, "hole_mass_mₑ": 0.58, "hole_masses_by_direction_mₑ": {"along a": 0.23, "along c": 1.1, "along b": "over 50"}, "hole_density_of_states_mass_mₑ": 1.9, "effective_density_of_valence_states_at_300_K_per_cm3": 6.7e+19, "valence_top_at": "zone-boundary point k = (0, 1, 0)", "distance_to_the_next_valence_band_eV": 0.19}, "structure": {"cell": {"a": 4.361, "b": 14.803, "c": 11.414}, "sites": [["Na", "4c", 0, 0.2296, 0.25], ["Au", "4c", 0, 0.5262, 0.25], ["Th", "4a", 0, 0, 0], ["Te", "4c", 0, 0.9068, 0.25], ["Te", "8f", 0, 0.3556, 0.5631]], "relaxed_in": "r²SCAN+rVV10", "starting_structure": "a calculated one from the Open Quantum Materials Database"}, "ground_state": {"method": "r²SCAN+rVV10", "program": "dft", "energy_above_hull_meV_per_atom": 15, "magnetic_order": "none"}, "notes_on_the_results": {"notes": ["The valence band comes within 0.02 eV of its top at Γ too.", "Holes, whose edge lies at the zone-boundary point k = (0, 1, 0): 0.23 mₑ along a, 1.08 along c and 150 along b, with a harmonic mean of 0.58. Their band comes within 0.02 eV of that edge at Γ, where the gap counts as direct. Their density-of-states mass, with all bands and valleys, is 1.92 mₑ. At the edge's own wavevector, the next band lies 0.42 eV lower. Among the states within 0.1 eV of the edge, that vertical distance falls to about 0.19 eV."]}, "run_times": {"this_property": ["r²SCAN+rVV10 single point with band energies, 6 runs (12 atoms, 24 k-points): from 7 s (bands at 40 k-points) to 21 s (bands at 320 k-points) on 16 vCPUs, summing to 96 s.", "r²SCAN+rVV10 single point with band energies (12 atoms, 24 k-points, bands at 1 k-point): 14 s on 4 vCPUs (Intel Xeon).", "BoltzTraP2, band interpolation and Boltzmann transport (12 atoms, 7 bands, 386 irreducible k-points): 20 s on 4 vCPUs (AMD EPYC).", "Together these used 28 vCPU-minutes."]}}